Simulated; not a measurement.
{"formula": "CaFeOSe", "space_group": "Cmc2_1", "property": "altermagnetism and spin splitting", "method": {"name": "r²SCAN", "program": "dft", "known_error": "Its classing of a given order agreed with a second analysis for all 137 antiferromagnets in our tests, and r²SCAN overstated the largest splitting by 40% in the one metal that we set against photoemission (Yang et al., arXiv:2405.12575)."}, "notes": ["In the calculated order, spins are opposed in all of the Fe–Fe pairs at 3.15 Å and in none at 3.91 Å. The real crystal's pattern can be another.", "A mean splitting is over a k-mesh with points where symmetry allows no splitting, which in our tests made it typically 5% too low, and can hide most of a small one.", "The search can miss an order that alternates from cell to cell, which would be no altermagnet. In our tests on 166 altermagnets that such a search had put below all other sorts of order, a missed one cut that lead by over 25% in a quarter of them, and lay below the altermagnet in two.", "The remaining notes are on the crystal's structure and ground state.", "r²SCAN can choose the wrong magnetic order, or give one to a crystal that really has none.", "r²SCAN puts the magnetic metals Cr, Fe and Co too low in energy beside many of their compounds, so this crystal's energy above the hull may be too high."], "caution": "The crystal's structure or ground state is in some doubt; see the notes after the results.", "values": {"is_altermagnet": true, "largest_spin_moment_within_a_sphere_μB": 3.03, "wave_type": "d", "mean_splitting_in_the_top_1_eV_of_filled_states_eV": 0.008, "mean_splitting_in_the_bottom_1_eV_of_empty_states_eV": 0.02, "largest_splitting_in_those_filled_states_eV": 0.077, "is_clearly_below_other_sorts_of_order": true, "best_other_order_less_best_altermagnet_meV_per_magnetic_atom": 1.4}, "measured": ["Measured: ordered moment 3.52 μB (for Fe, 5 K, powder neutron diffraction)."], "structure": {"cell": {"a": 3.907, "b": 13.053, "c": 5.897}, "sites": [["Ca", "4a", 0, 0.168, 0], ["Fe", "4a", 0, 0.4571, 0.1395], ["O", "4a", 0, 0.4253, 0.4539], ["Se", "4a", 0, 0.1532, 0.4969]], "relaxed_in": "r²SCAN", "starting_structure": "a calculated one from the Open Quantum Materials Database"}, "ground_state": {"method": "r²SCAN", "program": "dft", "energy_above_hull_meV_per_atom": 45, "magnetic_order": "antiferromagnetic"}, "notes_on_the_results": {"notes": ["It is an altermagnet, of d-wave type. No translation or inversion takes one spin's atoms to the other's, but a twofold screw rotation does. So the two spins' bands are split, with a sign that changes across two surfaces through Γ. Of the orders that were searched, the best that isn't an altermagnet lies 1.4 meV per Fe higher. That compares the best order of each sort on the structure and k-points of the search's rougher runs, and so leaves out what each gains by relaxing. Some planes of its magnetic atoms lie 5.4 Å apart, and with the spins reversed in every other period across those it would be no altermagnet. With no atom moved, that order lies 1.7 meV per Fe higher. The energy that is given for the best other order counts that one too.", "The splittings leave out spin–orbit coupling, and are between each band and the same band of the other spin at its k-point. The largest splitting found in the top 1 eV of the filled states is 0.077 eV, between −0.95 and −0.87 eV from the valence top, at a point near k = (0, 0.25, 0.38). Bands are paired in order of energy, which understates a splitting where they cross. Here k is in the reciprocal axes of the conventional cell.", "The remaining notes are on the crystal's structure and ground state.", "Without a U, the gap in r²SCAN of a compound with moments on an open d shell can be several times too narrow."]}, "run_times": {"this_property": ["r²SCAN single point, 2 runs (spin-polarised): 15 s (8 atoms, 72 k-points) and 25 s (16 atoms, 36 k-points) on 4 vCPUs (AMD EPYC)."]}}